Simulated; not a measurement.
{"formula": "AgGa4Al", "space_group": "C2/c", "property": "optical response and colour of a metal", "method": {"name": "r²SCAN", "program": "dft", "known_error": "In our tests on 21 metals, its reflectance near 633 nm missed the measured one by 4 percentage points in the median, but by 19 to 28 in copper, TiN and AuAl₂, and in an earlier test by 38 in VN."}, "notes": ["The spectrum is that of independent particles, without local fields or spin–orbit coupling. The free electrons' damping isn't calculated, but taken as 0.1 eV. The transitions between bands are smeared by 0.1 eV, and their lifetimes, which would smooth peaks and dips, are left out.", "A reflectance is a flat surface's at normal incidence, and the colour is that of its mirror reflection in daylight. They and ε are means over polarisations. The film is free-standing and has that mean ε, and the sunlight is AM1.5G. The sphere is far smaller than the wavelength, and a value for a range is a mean over photon energy.", "The lowest plasmon is taken as the first energy at which ε₁ rises through zero with an ε₂ under 2, or under 5 if that zero is sharp. The strongest peak of energy loss can lie far higher. Over 8 eV ε₁ often grazes zero, so the plasmon can be many eV wide, and another zero could have counted. Its energy hasn't been tested against measurement."], "structure": {"cell": {"a": 8.581, "b": 9.987, "c": 5.729, "beta": 119.43}, "sites": [["Ag", "4e", 0, 0.0384, 0.25], ["Ga", "8f", 0.1696, 0.4613, 0.7474], ["Ga", "8f", 0.1686, 0.1941, 0.7468], ["Al", "4e", 0, 0.311, 0.25]], "relaxed_in": "r²SCAN", "starting_structure": "a calculated one from the Alexandria database"}, "values": {"unscreened_plasma_energy_of_free_electrons_eV": 7.33, "least_unscreened_plasma_energy_over_polarisations_eV": 6.52, "polarisation_of_plasmon_and_onset": "in the direction in which the crystal conducts best", "lowest_plasmon_eV": 13.55, "interband_onset_eV": null, "reflectance_percent": {"450 nm": 83, "550 nm": 84, "633 nm": 83, "650 nm": 83}, "permittivity_at_633_nm": {"ε1": -38, "ε2": 28}, "interband_ε2": {"0.5 eV": 224, "0.75 eV": 115, "1 eV": 69, "1.25 eV": 52, "1.5 eV": 41, "2 eV": 26, "3 eV": 9.2, "5 eV": 2.7}, "plasmonic_quality_−ε1/ε2_at_633_nm": 1.3, "colour_CIELAB": {"L*": 93, "a*": 0, "b*": 0, "C*": 1}, "sunlight_absorbed_by_an_opaque_piece_percent": 15, "daylight_through_a_10_nm_film_percent": 11, "width_of_hyperbolic_range_eV": 0.0, "absorption_of_a_small_sphere_in_water_um2_per_um3": {"400 to 700 nm": 5.4, "700 to 1350 nm": 1.4}, "mean_interband_ε2_from_800_to_2500_nm": 87}, "ground_state": {"method": "r²SCAN", "program": "dft", "energy_above_hull_meV_per_atom": 123, "magnetic_order": "none"}, "notes_on_the_results": {"notes": ["The free electrons' plasma energy is 7.33 eV (7.9 along b, 7.5 nearly perpendicular to the ab plane and 6.5 at 6° from a). The plasmon is given for light polarised in the direction in which the crystal conducts best. With the transitions between bands, the lowest plasmon lies at 13.55 eV, where that polarisation's ε₁ rises through zero and ε₂, with the free electrons' part, is 0.36.", "For light polarised in the direction in which the crystal conducts best, the ε₂ of the transitions between bands is already over 1 at 0.3 eV, the lowest energy that is looked at, so no onset is given. A clear window, in which it stays under 1 just above the plasmon, is looked for only where the plasmon lies under 5 eV.", "At 633 nm, depending on the polarisation, the reflectance runs from 79 to 87%, a contrast of 9 points by the unrounded values.", "The absorption of a small sphere of it in water has no strong, clear peak between 0.5 and 5 eV, but rises to 75 μm² per μm³ by 5 eV. The sphere's plasmon needs ε₁ near −3.5 and a small ε₂."]}, "run_times": {"this_property": ["r²SCAN single point with independent-particle optics (12 atoms, 288 k-points, 139 bands, k·p interpolation between the k-points): 64 s on 16 vCPUs (AMD EPYC)."]}}